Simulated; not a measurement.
{"material": "amorphous SiO₂/largely crystalline HfO₂ with an oxide layer of Ta, at 3.6×10¹⁴ cations/cm²", "family": "thinner and thicker dipole layers between amorphous silica and largely crystalline hafnia", "design": {"dopant": "Ta", "codopant": null, "share": 50, "cations": 4}, "added_cations_1e14_per_cm2": {"Ta": 3.63}, "method": "Learned potentials made this structure. NEP89 quenched the two films, and PET-MAD relaxed them, and then, with every mass set to 25 u, melted the middle of the stack at 5000 K, held it at 3200 K for 4.5 ps, cooled it to 1400 K in 9 ps and then to 100 K, and relaxed it. r²SCAN at 500 eV (PAW, Γ point, dipole correction) then relaxed it for up to 12 steps, towards 0.12 eV/Å. Atoms tagged 0 stayed where the potentials put them, and those tagged 2 moved as one body. The undoped stacks' and crystalline oxides' values were calculated beforehand in the DFT code, with the same PAW files. A threshold shift is the vacuum step of a blank, which is the same stack with a layer of HfO₂, less this stack's. The blank's layer has as many cations as this one. What HSE06 adds to the blank is taken from a blank with eight. No cell was tested for whether bonds still join the silica to the hafnia.", "check_against_measurements": "At this dose the method failed its check. With La, Al and Y, mean shifts from the blank were 0.165 V off, where predicting no shift gives 0.166, though the three came out in the measured order. From the stack with no layer, which wasn't the check's zero, they were 0.05 V off. The measured values were interpolated or scaled from other doses, and the other elements and quantities are unchecked at this one. Measured with Ta alone, in other stacks: about +0.1 V from a cap of unknown dose (Sato et al., VLSI Symposium 2008).", "limits": "There is no silicon channel, gate metal or fixed charge, and the layer was put at the interface by hand. The potentials have no explicit long-range electrostatics. PET-MAD's energies favour large dipoles more than r²SCAN's do, so it probably exaggerates differences between layers. The slab's free faces can set its gap. The melt's height is fixed by an assumed volume for each oxide, which the added thickness mostly repeats.", "note": "This is one small glass. Its step scatters from glass to glass by 0.6 to 1.2 V, depending on the layer, so only the mean of many is a prediction. A state's shares are as the DFT code divides it among the atoms, and another division would give other shares.", "zero_of_the_shifts": "The blank only adds HfO₂ to HfO₂, which should shift nothing, yet its vacuum step lies 0.21 ± 0.05 V from that of the stack with no layer, for an unknown cause. So the zero of these shifts is unsure by about that much, and those from the blank were mostly more negative than the measured ones.", "threshold_shift_of_all_cells_V": {"mean": -0.264, "standard_error": 0.068, "cells": 128, "mean_from_the_stack_with_no_layer": -0.051}, "r2SCAN": {"vacuum_step_hafnia_less_silica_eV": -0.161, "slab_gap_eV": 2.69, "highest_filled_state_shares": {"O": 0.96, "Si": 0.0, "Hf": 0.04, "Ta": 0.0}, "lowest_empty_state_shares": {"O": 0.37, "Si": 0.01, "Hf": 0.03, "Ta": 0.59}, "threshold_shift_V": -0.6, "largest_force_left_eV_per_angstrom": 0.093, "dopants": {"Ta": {"effective_coordination_number": 4.3, "oxygen_bond_angstrom": 1.89, "share_of_its_oxygens_on_Si": 0.18, "share_of_its_oxygens_on_Hf": 0.76}}, "Si_O_Si_bridges": 43, "oxygens_on_one_Si": 10, "O_O_bonds": 0}, "structure_from_the_learned_potentials": {"cell_angstrom": [10.5, 10.5, 28.0], "elements": "O Si O O O Si Si Si Si O O Si O O Si O O Si O O O Si O O O O O Si Si Si O O O O O Si O Si O Si O O O Si Si O O O Si Si O O Si O Si O O O O O O Si O O Si O O O O O O Si Hf O O Hf O Hf O Hf O O Hf O Hf O O O O O Hf Hf Hf O O Hf O O O Hf O Hf O Hf O O O O Hf Hf Hf Hf O Hf O O O Hf O O O O O Hf O Hf O O O O Hf O O O O Hf O O O O O Hf O O O Ta O O O Ta Ta O O Ta O O O O", "tags": "00010110100001111010110111100011010001011100000110011110100001100101011122221121112222111111222122112222111122111222211221212211111221112122221111111111111111", "positions_angstrom": [[9.705, 2.914, 5.169], [5.353, 4.503, 6.58], [2.316, 9.972, 5.693], [5.945, 3.687, 10.557], [0.91, 6.389, 7.509], [9.535, 5.498, 11.489], [5.451, 1.263, 13.876], [0.956, 6.766, 5.91], [3.055, 7.407, 10.967], [6.154, 0.969, 7.775], [7.594, 1.298, 5.607], [10.492, 2.656, 8.319], [0.578, 3.699, 7.224], [7.286, 8.492, 9.87], [3.79, 1.953, 11.264], [1.814, 7.342, 9.914], [1.712, 10.0, 10.244], [9.18, 1.547, 5.945], [5.424, 10.13, 9.978], [6.654, 5.392, 6.2], [1.25, 1.855, 14.263], [2.047, 9.963, 11.824], [1.204, 1.643, 8.697], [10.338, 1.801, 12.056], [7.015, 7.281, 14.504], [5.094, 2.002, 12.377], [8.557, 4.224, 11.485], [7.882, 5.614, 7.206], [3.874, 9.891, 6.23], [2.011, 6.292, 8.695], [0.604, 5.015, 11.555], [6.6, 6.096, 10.055], [5.508, 2.968, 6.063], [3.116, 5.876, 11.54], [10.183, 0.298, 5.596], [0.75, 9.684, 6.159], [4.953, 0.424, 5.527], [7.863, 7.047, 9.5], [9.308, 1.839, 7.544], [2.116, 4.684, 11.013], [9.82, 0.316, 9.871], [2.828, 3.268, 11.394], [0.666, 5.363, 5.087], [6.073, 1.426, 6.209], [3.725, 6.947, 6.392], [9.153, 5.271, 6.361], [5.13, 4.514, 8.201], [2.065, 4.816, 9.376], [9.438, 1.669, 10.712], [10.303, 4.247, 5.902], [4.221, 5.457, 5.935], [9.841, 2.964, 9.758], [0.757, 0.124, 9.116], [9.357, 0.816, 14.375], [6.303, 4.635, 9.331], [3.804, 10.355, 7.794], [7.905, 1.593, 11.177], [2.442, 7.147, 5.456], [4.506, 8.368, 6.155], [0.769, 9.697, 7.792], [0.193, 8.203, 5.693], [5.793, 8.669, 10.498], [6.086, 8.245, 12.051], [7.91, 7.113, 7.856], [4.909, 0.551, 8.744], [2.741, 8.516, 12.102], [7.689, 4.542, 8.427], [4.202, 1.716, 9.701], [3.37, 6.848, 7.989], [3.074, 0.696, 11.994], [9.222, 6.49, 10.192], [0.166, 0.994, 13.43], [0.94, 6.639, 22.475], [0.931, 2.637, 20.906], [0.939, 5.162, 21.091], [4.438, 1.385, 22.487], [7.399, 2.297, 17.702], [0.959, 9.925, 18.785], [2.689, 5.489, 22.907], [0.896, 3.145, 18.59], [4.79, 9.968, 16.946], [9.841, 2.671, 16.541], [6.187, 4.048, 21.381], [6.189, 0.237, 22.913], [0.936, 1.382, 22.486], [7.935, 10.416, 21.092], [6.243, 4.552, 19.064], [1.061, 8.171, 17.795], [2.815, 9.41, 19.238], [5.741, 10.202, 14.022], [8.254, 1.841, 15.683], [4.304, 4.962, 18.612], [7.938, 6.638, 22.477], [4.434, 7.886, 20.899], [0.938, 10.417, 21.085], [7.064, 3.114, 12.084], [2.686, 2.679, 22.861], [7.933, 2.638, 20.901], [9.543, 9.266, 19.177], [6.109, 8.945, 15.632], [6.19, 7.928, 22.854], [7.937, 1.387, 22.485], [4.438, 10.413, 21.098], [2.688, 4.047, 21.385], [0.847, 10.1, 12.9], [0.574, 1.261, 18.511], [2.664, 4.004, 19.224], [2.284, 4.718, 14.586], [6.187, 9.3, 21.382], [9.687, 9.303, 21.371], [6.201, 0.631, 18.057], [0.864, 3.445, 15.349], [7.186, 0.236, 16.325], [4.438, 6.633, 22.482], [2.681, 7.931, 22.852], [9.68, 2.683, 22.863], [7.933, 7.888, 20.892], [0.174, 6.55, 17.138], [2.219, 10.259, 16.848], [9.689, 5.493, 22.905], [4.437, 5.162, 21.092], [0.827, 4.717, 17.149], [9.688, 7.934, 22.842], [3.205, 8.351, 17.43], [4.434, 2.634, 20.902], [2.686, 9.299, 21.377], [4.531, 1.778, 17.974], [7.817, 4.638, 16.146], [9.642, 3.876, 19.215], [6.891, 4.871, 13.361], [8.011, 8.095, 18.779], [9.689, 0.239, 22.902], [6.188, 5.487, 22.905], [6.494, 9.519, 19.197], [9.695, 4.081, 14.275], [7.986, 4.189, 18.127], [2.683, 0.236, 22.906], [4.523, 6.302, 13.66], [7.937, 5.166, 21.089], [0.94, 7.888, 20.888], [6.184, 2.679, 22.856], [9.686, 4.05, 21.386], [8.958, 6.333, 18.256], [4.33, 4.824, 16.588], [4.454, 7.777, 10.235], [8.582, 5.514, 14.582], [6.821, 2.186, 14.116], [9.01, 6.349, 12.794], [7.329, 8.193, 16.972], [3.406, 1.204, 16.595], [6.196, 6.625, 13.019], [4.272, 1.618, 14.954], [2.169, 2.585, 16.791], [3.519, 5.903, 15.31], [9.716, 6.705, 15.444], [3.871, 6.81, 18.472], [2.175, 6.917, 16.129], [4.513, 7.706, 15.854]]}, "structure_after_r2SCAN": {"cell_angstrom": [10.5, 10.5, 28.0], "elements": "O Si O O O Si Si Si Si O O Si O O Si O O Si O O O Si O O O O O Si Si Si O O O O O Si O Si O Si O O O Si Si O O O Si Si O O Si O Si O O O O O O Si O O Si O O O O O O Si Hf O O Hf O Hf O Hf O O Hf O Hf O O O O O Hf Hf Hf O O Hf O O O Hf O Hf O Hf O O O O Hf Hf Hf Hf O Hf O O O Hf O O O O O Hf O Hf O O O O Hf O O O O Hf O O O O O Hf O O O Ta O O O Ta Ta O O Ta O O O O", "tags": "00010110100001111010110111100011010001011100000110011110100001100101011122221121112222111111222122112222111122111222211221212211111221112122221111111111111111", "positions_angstrom": [[9.705, 2.914, 5.169], [5.353, 4.503, 6.58], [2.316, 9.972, 5.693], [5.985, 3.753, 10.568], [0.91, 6.389, 7.509], [9.62, 5.647, 11.479], [5.574, 1.486, 13.864], [0.956, 6.766, 5.91], [3.082, 7.46, 10.973], [6.154, 0.969, 7.775], [7.594, 1.298, 5.607], [10.492, 2.656, 8.319], [0.578, 3.699, 7.224], [7.306, 8.538, 9.833], [3.87, 2.019, 11.251], [1.849, 7.363, 9.906], [1.692, 10.033, 10.279], [9.18, 1.547, 5.945], [5.446, 10.177, 9.98], [6.654, 5.392, 6.2], [1.398, 2.141, 14.242], [2.095, 10.044, 11.85], [1.204, 1.643, 8.697], [10.51, 1.93, 12.004], [7.185, 7.543, 14.532], [5.17, 2.125, 12.353], [8.647, 4.377, 11.485], [7.882, 5.614, 7.206], [3.874, 9.891, 6.23], [2.011, 6.292, 8.695], [0.673, 5.127, 11.561], [6.63, 6.144, 10.027], [5.508, 2.968, 6.063], [3.179, 5.928, 11.536], [10.183, 0.298, 5.596], [0.75, 9.684, 6.159], [4.953, 0.424, 5.527], [7.89, 7.094, 9.487], [9.308, 1.839, 7.544], [2.173, 4.736, 11.027], [9.816, 0.38, 9.897], [2.887, 3.32, 11.394], [0.666, 5.363, 5.087], [6.073, 1.426, 6.209], [3.725, 6.947, 6.392], [9.153, 5.271, 6.361], [5.13, 4.514, 8.201], [2.087, 4.831, 9.386], [9.504, 1.755, 10.747], [10.303, 4.247, 5.902], [4.221, 5.457, 5.935], [9.852, 3.023, 9.739], [0.745, 0.132, 9.13], [9.485, 1.156, 14.365], [6.309, 4.677, 9.324], [3.804, 10.355, 7.794], [8.0, 1.742, 11.298], [2.442, 7.147, 5.456], [4.506, 8.368, 6.155], [0.769, 9.697, 7.792], [0.193, 8.203, 5.693], [5.835, 8.73, 10.502], [6.172, 8.42, 12.055], [7.91, 7.113, 7.856], [4.909, 0.551, 8.744], [2.736, 8.566, 12.105], [7.689, 4.542, 8.427], [4.236, 1.757, 9.675], [3.37, 6.848, 7.989], [3.183, 0.734, 11.952], [9.278, 6.582, 10.148], [0.32, 1.234, 13.446], [1.248, 7.224, 22.474], [1.239, 3.222, 20.906], [1.247, 5.747, 21.09], [4.746, 1.97, 22.486], [7.607, 2.696, 17.707], [1.236, 10.364, 18.772], [2.997, 6.073, 22.906], [1.212, 3.615, 18.648], [4.986, 10.322, 16.949], [10.028, 2.975, 16.515], [6.495, 4.633, 21.38], [6.498, 0.822, 22.912], [1.244, 1.967, 22.486], [8.244, 11.0, 21.092], [6.566, 5.041, 19.071], [1.316, 8.535, 17.861], [3.096, 9.896, 19.224], [5.91, 10.442, 14.015], [8.409, 2.225, 15.67], [4.618, 5.443, 18.653], [8.246, 7.223, 22.477], [4.742, 8.471, 20.898], [1.246, 11.002, 21.084], [7.148, 3.312, 12.109], [2.994, 3.264, 22.86], [8.241, 3.223, 20.9], [9.802, 9.771, 19.153], [6.305, 9.261, 15.664], [6.498, 8.513, 22.854], [8.245, 1.972, 22.484], [4.747, 10.998, 21.097], [2.996, 4.631, 21.384], [0.97, 10.289, 12.989], [0.921, 1.733, 18.565], [2.947, 4.553, 19.22], [2.476, 5.04, 14.635], [6.495, 9.885, 21.382], [9.995, 9.888, 21.37], [6.401, 1.043, 18.031], [1.049, 3.741, 15.353], [7.355, 0.626, 16.301], [4.746, 7.218, 22.481], [2.989, 8.516, 22.851], [9.988, 3.267, 22.862], [8.241, 8.473, 20.891], [0.416, 6.95, 17.106], [2.384, 10.637, 16.839], [9.997, 6.078, 22.904], [4.745, 5.747, 21.091], [0.976, 5.087, 17.108], [9.996, 8.518, 22.841], [3.426, 8.75, 17.436], [4.742, 3.219, 20.901], [2.994, 9.884, 21.376], [4.72, 2.162, 17.957], [8.051, 4.964, 16.144], [9.942, 4.354, 19.216], [7.045, 5.102, 13.38], [8.304, 8.555, 18.808], [9.997, 0.823, 22.902], [6.496, 6.072, 22.905], [6.802, 10.014, 19.208], [9.908, 4.414, 14.262], [8.272, 4.565, 18.148], [2.991, 0.821, 22.905], [4.656, 6.562, 13.674], [8.245, 5.75, 21.089], [1.248, 8.472, 20.888], [6.493, 3.264, 22.855], [9.994, 4.635, 21.385], [9.225, 6.79, 18.243], [4.55, 5.21, 16.646], [4.494, 7.834, 10.264], [8.803, 5.845, 14.593], [6.912, 2.456, 14.095], [9.114, 6.572, 12.736], [7.526, 8.588, 17.018], [3.584, 1.568, 16.602], [6.347, 6.845, 13.078], [4.405, 1.888, 14.924], [2.391, 2.986, 16.788], [3.695, 6.237, 15.359], [9.923, 7.066, 15.407], [4.18, 7.281, 18.493], [2.368, 7.301, 16.133], [4.708, 8.044, 15.848]]}, "run_times": ["melt and quench of 2 cells with the learned potential PET-MAD, 64 runs (158 atoms): 1,997 to 5,531 s each on 4 vCPUs (AMD EPYC, Intel Xeon).", "r²SCAN relaxation, 128 runs (158 atoms): 118 to 1,079 s each on 16 vCPUs (AMD EPYC, Intel Xeon).", "HSE06 single point, 4 runs (158 atoms): 459 to 984 s each on 16 vCPUs (AMD EPYC, Intel Xeon)."]}